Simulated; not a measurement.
{"title": "A matched pair for the selective deposition of Al: AlHMe₂, with BuSH as the inhibitor, on Cu(111) and on SiOCH", "precursor": "AlHMe₂ [hydridodimethylaluminium]", "inhibitor": "BuSH [butanethiol]", "co-reactant": "H₂ [hydrogen]", "series": ["Selective deposition: each precursor, after BuSH [butanethiol], on two surfaces. The first is bare Cu(111), and the second is methylated amorphous SiO₂ (a model of SiOCH), with 2.8 Si–CH₃ and 1.4 OH per nm²"], "method": "Plane-wave PAW DFT, on periodic slabs. Learned potentials quenched any glass and proposed the poses and paths, and r²SCAN+rVV10 refined the lowest, so it gives the structures, bond lengths and charges. The other functionals' energies are single points on those structures, with hybrids only where the slab has a gap. A lower pose or path may exist, and only a few sorts of first reaction were searched. On a layer those were up to three sorts at what is left of the surface, and one attack on the inhibitor.", "known_errors": "Such calculations failed our test of whether they predict a measured selectivity. A kinetic rule, which we fixed beforehand, turned their energies into a call of growth on one surface, on the other, or with no selectivity. It was right for 22 of 50 published cases (44%), where always saying “no selectivity” is right for 25. Of the 25 selective cases it got 6 and had 3 backwards, and it called 9 of the other 25 selective. Where all the functionals agreed it was right for 19 of 38. On 24 further cases it got 11, as does that same guess. This tests the slabs, the energies and that rule together, and says nothing of any one energy's accuracy. The simpler comparisons of rates that are given here weren't tested themselves, and neither they nor the methods' agreement should be read as a forecast of whether or where a film grows. Each surface is one small, ideal patch, which is taken to stay as it is. A rate is that of the most reactive site that was found, however scarce, so a face with few such sites can seem as reactive as one with many. Steps, grain boundaries, dirt, later reactions, the precursor's decomposition in the gas and the growth of nuclei are left out, so a ratio of first steps' rates isn't a film's selectivity. This method's transition states missed our check against measurements: r²SCAN+rVV10 put 18 of 19, mostly of small molecules on silicon and metals, lower against the gas than experiments do, and was off by 0.38 eV on average (76% of their mean size, or 3.7 decades in a rate at 250 °C), and rev-vdW-DF2 by 0.30 eV (59%). A second check judged r²SCAN+rVV10's mean errors by pass marks that we fixed beforehand. Its measurements are mostly of small molecules, and its desorptions mostly of weakly bound ones, near 200 K. The 55 free-energy barriers to desorption from metals were 22% off, mostly too high, which passes, but is no better than guessing one value for all (rev-vdW-DF2 was 30% off, mostly too low, and misses). Without Au and Ag r²SCAN+rVV10's error is 32%, which would miss. The 31 on bare oxides and graphite were 18% off, which passes (rev-vdW-DF2 was 29% off, and misses). The 20 prefactors of desorption were 1.5 decades off, mostly too high, which only just passes, but is no better than guessing one value for all. The 16 free-energy barriers to a first reaction on metals were 26% off, mostly too low, which misses (rev-vdW-DF2 was 26% off, mostly too low, and misses). The 14 free-energy barriers to a layer's decomposition on metals were 51% off, mostly too high, which misses, and is no better than guessing one value for all (rev-vdW-DF2 was 50% off, and misses). The worst was four times too high, in a perfect layer that left its fragments no free site, and 3 more layers gave no value. The 10 chances that a precursor reacts at a collision were 4.2 decades off, too high in 8, which misses, and is no better than guessing one value for all (rev-vdW-DF2 was 4.0 decades off, too high in 8, and misses). About half of those references are our estimates from the dose that saturates a face, whereas the calculation is for its best site. The 12 chances that H₂ or CH₄ reacts at a collision with a metal were 1.6 decades off, too high in 12, which passes (rev-vdW-DF2 was 1.0 decades off, too high in 10, and passes). The 43 full layers' densities were 27% off, which misses. On metals the outcome was right for 42 of 43 molecules that react on heating, and 18 of 27 that leave whole, which misses. Another 5 of its slowest cases hadn't ended. No rate was checked for a precursor of Mo, Ru or Hf, on a native oxide, or for any precursor on a layer. The SiOCH slab may not be in its lowest form. ", "definitions": "Energies are electronic ones, in eV, with no zero-point term. A binding energy, a top and a reaction energy count from the surface and the molecule apart, and are negative where they lie lower. A reaction's top is its highest saddle, or what stands in for one, and its products may lie higher still. Its barrier is that top above the whole molecule's bound state, as it's given. No barrier was searched between that state and the gas or a path's start, so the desorption barrier is taken as the binding's size. A reaction's values are those of the site where its path was followed, and its product may lie lower at another. A table of the fastest reaction's rates takes each method's own fastest at each temperature. But on a layer each reaction's way in from the gas was followed too, and gives the top where it's the harder step. A layer's loss counts from the intact layer, with any co-reactant apart. It's that of one of the better-held molecules, so a weaker one may go sooner, and the last ones later. A method that has no value for it is given r²SCAN+rVV10's in the fates. Those and the uptakes are a freshly dosed layer's, before any co-reactant. A star marks what is bound to the surface, and ·H a molecule or ligand that has taken up a hydrogen.", "rates": {"about": "Rates are by transition-state theory, from each named method's energies on r²SCAN+rVV10's structures, with a value for each temperature. The spread is the range of the methods' logarithms. rev-vdW-DF2 and optB88-vdW are close kin, so their agreement shows little. Gases are ideal, with their translation, rigid rotation, symmetry number and spin. Calculated vibrations are r²SCAN+rVV10's harmonic ones, of the whole molecule and of the surface's light atoms that it engages. A small imaginary one counts as real, and any under 50 cm⁻¹ is raised to that. Vibrations from the clean face are r²SCAN+rVV10's harmonic ones for the same sort of state without the inhibitor, so they leave out any entropy that crowding takes. Estimated vibrations come from a rule of ours, which turns a gas's rigid motions into soft vibrations and is fitted to calculated ones, so their prefactors are only typical ones. On 919 calculated states, most of them outside that fit, it misses the free energy's thermal part by 12% on average (about 13-fold in a rate at 280 °C), and by far more with bulky ligands, so it's shifted to match a like calculated state where there is one. Every site is taken to cover 0.2 nm², to match the calculated one, to ignore its neighbours and to trap each molecule that strikes it while it's empty. Desorption follows from that by detailed balance. “At once” marks a constant over kT/h, about 10¹³ s⁻¹, where this theory fails and no spread is given. A reaction's rate is how fast an unreacted site is converted for good, if that were its only reaction. A product can fall back until its by-product leaves, or until a further step uses it up, which is assumed to take a second. Only the time that a site spends unreacted is counted, so a rate can exceed that step's. A reaction with no barrier, whose product lies below the bound molecule, is taken straight from the gas, with no wait as that molecule, so its rate is an upper limit. A layer's group that leaves as a molecule counts as lost only once it's in the gas. An H atom that splits off an arriving molecule on a metal is assumed not to return. The rate includes the wait for a molecule, so it can't exceed the collisions, and methods that all reach that limit may still differ on the barrier. Tunnelling, other conformers and a weakly bound molecule's free gliding are left out, so the spread isn't the whole error. These are single steps on an ideal face, and not rates of growth.", "celsius": [150, 250, 350], "pressures_Pa": {"precursor": 10, "inhibitor": 100, "co-reactant": 100}}, "surfaces": {"Cu(111)": {"is": "bare Cu(111)", "work_function_eV": {"r²SCAN+rVV10": 4.93}}, "SiOCH": {"is": "methylated amorphous SiO₂ (a model of SiOCH), with 2.8 Si–CH₃ and 1.4 OH per nm²", "note": "This is one patch of 1.5 nm² of one glass, whose sites differ from each other and from other patches'. It has strained small rings, and hollows about 5 Å deep. Its methyls are all on top, where a real low-k film also has them inside, and often pores.", "slab's_band_edges_from_the_vacuum_eV": {"r²SCAN+rVV10": {"highest_filled": -7.73, "lowest_empty": -1.43}, "HSE06-D3(BJ)": {"highest_filled": -8.57, "lowest_empty": -1.24}}}}, "precursor_on_the_clean_surfaces": {"Cu(111)": {"cell": "0.88 nm², 64 atoms before the gas, 4×4 k-points and 510 eV", "whole_molecule": {"held_by": "3 bonds between its Al and the face's Cu and 1 bond between its H and the face's Cu", "shortest_distances_Å": {"its Al to the face's Cu": 2.5, "its H to the face's Cu": 1.59}, "its_most_stretched_bond": "Al–H, by 15%", "bader_charge_of_the_bound_molecule_e": 0.22, "binding_energy_eV": {"r²SCAN+rVV10": -1.75, "rev-vdW-DF2": -1.38, "optB88-vdW": -1.37, "spread": "0.38 eV (22%)"}, "vibrations": "calculated", "desorption": {"log10_prefactor_per_second_at_250_C": 16.7, "log10_rate_constant_per_second": {"r²SCAN+rVV10": [-3.2, 0.7, 3.2], "rev-vdW-DF2": [1.2, 4.2, 6.2], "optB88-vdW": [1.3, 4.2, 6.2], "spread": [4.5, 3.5, 3.0]}}}, "fastest_reaction_by_r²SCAN+rVV10_at_250_C": {"equation": "AlHMe₂ → AlMe₂* + H*", "doubts": ["Some of these results are doubtful; see the notes after them."], "sort": "scission of its Al–H bond", "bader_charge_of_the_gas's_atoms_at_its_end_e": 0.32, "reaction_energy_eV": {"r²SCAN+rVV10": -1.87, "rev-vdW-DF2": -1.48, "optB88-vdW": -1.44, "spread": "0.43 eV (23%)"}, "vibrations": "calculated", "notes_on_the_results": {"doubts": ["No barrier was found on the path to its product, so its rate is an upper limit."]}}, "other_reactions": [{"equation": "AlHMe₂ → AlHMe* + Me*", "r²SCAN+rVV10": {"reaction_energy_eV": -1.53}, "notes_on_the_results": {"doubts": ["At 250 °C its product mostly falls back."]}}]}, "SiOCH": {"cell": "1.45 nm², 109 atoms before the gas, 1×1 k-points and 540 eV", "whole_molecule": {"held_by": "1 bond between its Al and the face's O and 1 dihydrogen bond between its H and the face's H", "shortest_distances_Å": {"its Al to the face's O": 2.02, "its H to the face's H": 1.65}, "bader_charge_of_the_bound_molecule_e": 0.06, "binding_energy_eV": {"r²SCAN+rVV10": -1.13, "rev-vdW-DF2": -1.01, "optB88-vdW": -1.14, "HSE06-D3(BJ)": -1.16, "ωB97M-V": -1.11, "spread": "0.15 eV (13%)"}, "vibrations": "calculated", "desorption": {"log10_prefactor_per_second_at_250_C": 17.7, "log10_rate_constant_per_second": {"r²SCAN+rVV10": [5.5, 7.9, 9.4], "rev-vdW-DF2": [7.0, 9.1, 10.5], "optB88-vdW": [5.4, 7.8, 9.4], "HSE06-D3(BJ)": [5.2, 7.6, 9.2], "ωB97M-V": [5.8, 8.1, 9.6], "spread": [1.8, 1.5, 1.3]}}}, "fastest_reaction_by_r²SCAN+rVV10_at_250_C": {"equation": "O–H* + AlHMe₂ → O–AlMe₂* + H₂", "sort": "exchange of its H with the face's O–H", "lengths_at_its_top_Å": {"O–H, parting": 1.13, "Al–H, parting": 1.73, "H–H, forming": 1.19, "Al–O, forming": 1.93}, "reaction_energy_with_the_by_product_in_the_gas_eV": {"r²SCAN+rVV10": -1.9, "rev-vdW-DF2": -1.84, "optB88-vdW": -2.01, "HSE06-D3(BJ)": -1.87, "ωB97M-V": -1.87, "spread": "0.17 eV (9%)"}, "desorption_barrier_of_the_by_product_eV": {"r²SCAN+rVV10": 0.1, "rev-vdW-DF2": 0.06, "optB88-vdW": 0.07, "HSE06-D3(BJ)": 0.11, "ωB97M-V": 0.1, "spread": "0.05 eV (50%)"}, "vibrations": "calculated", "log10_prefactor_per_second_at_250_C": 12.8}, "other_reactions": [{"equation": "O–H* + AlHMe₂ → O–AlHMe* + CH₄", "r²SCAN+rVV10": {"reaction_energy_with_the_by_product_in_the_gas_eV": -2.08}}]}}, "inhibitor_on_the_clean_surfaces": {"Cu(111)": {"cell": "0.88 nm², 64 atoms before the gas, 4×4 k-points and 510 eV", "whole_molecule": {"held_by": "1 bond between its S and the face's Cu", "shortest_distances_Å": {"its S to the face's Cu": 2.34}, "bader_charge_of_the_bound_molecule_e": 0.05, "binding_energy_eV": {"r²SCAN+rVV10": -1.14, "rev-vdW-DF2": -0.9, "optB88-vdW": -1.0, "spread": "0.24 eV (21%)"}, "vibrations": "calculated", "desorption": {"log10_prefactor_per_second_at_250_C": 17.3, "log10_rate_constant_per_second": {"r²SCAN+rVV10": [4.6, 7.0, 8.7], "rev-vdW-DF2": [7.4, 9.3, 10.6], "optB88-vdW": [6.3, 8.4, 9.9], "spread": [2.8, 2.3, 1.9]}}}, "fastest_reaction_by_r²SCAN+rVV10_at_250_C": {"equation": "BuSH → SBu* + H*, by S–H scission", "doubts": ["Some of these results are doubtful; see the notes after them."], "sort": "scission of its S–H bond", "lengths_at_its_top_Å": {"S–H, parting": 1.67}, "bader_charge_of_the_gas's_atoms_at_its_end_e": -0.68, "reaction_energy_eV": {"r²SCAN+rVV10": -1.89, "rev-vdW-DF2": -1.42, "optB88-vdW": -1.44, "spread": "0.47 eV (25%)"}, "vibrations": "calculated", "log10_prefactor_per_second_at_250_C": 13.1, "notes_on_the_results": {"doubts": ["Its reaction energy is that of a lower form of the product, to which no way was calculated."]}}, "other_reactions": [{"equation": "BuSH → SH* + C₄H₉*", "doubts": ["Some of these results are doubtful; see the notes after them."], "r²SCAN+rVV10": {"reaction_energy_eV": -1.34}, "notes_on_the_results": {"doubts": ["At 250 °C its product mostly falls back.", "Its reaction energy is that of a lower form of the product, to which no way was calculated."]}}]}, "SiOCH": {"cell": "1.45 nm², 109 atoms before the gas, 1×1 k-points and 540 eV", "whole_molecule": {"held_by": "1 hydrogen bond between its S and the face's H and 1 hydrogen bond between its H and the face's O", "shortest_distances_Å": {"its S to the face's H": 2.22, "its H to the face's O": 2.27}, "bader_charge_of_the_bound_molecule_e": 0.06, "binding_energy_eV": {"r²SCAN+rVV10": -0.76, "rev-vdW-DF2": -0.75, "optB88-vdW": -0.96, "HSE06-D3(BJ)": -0.87, "ωB97M-V": -0.77, "spread": "0.21 eV (28%)"}, "vibrations": "calculated", "desorption": {"log10_prefactor_per_second_at_250_C": 16.9, "log10_rate_constant_per_second": {"r²SCAN+rVV10": [9.3, 10.8, 11.7], "rev-vdW-DF2": [9.4, 10.8, 11.8], "optB88-vdW": [6.8, 8.8, 10.1], "HSE06-D3(BJ)": [7.9, 9.6, 10.8], "ωB97M-V": [9.1, 10.6, 11.6], "spread": [2.6, 2.0, 1.7]}}}, "fastest_reaction_by_r²SCAN+rVV10_at_250_C": {"equation": "OH* + BuSH → SBu* + H₂O", "sort": "condensation of its S–H with the face's O–H group", "lengths_at_its_top_Å": {"S–H, parting": 1.76, "Si–O, parting": 1.8, "H–O, forming": 1.11, "Si–S, forming": 2.4}, "reaction_energy_with_the_by_product_in_the_gas_eV": {"r²SCAN+rVV10": 0.29, "rev-vdW-DF2": 0.25, "optB88-vdW": 0.14, "HSE06-D3(BJ)": 0.13, "ωB97M-V": 0.24, "spread": "0.16 eV (55%)"}, "desorption_barrier_of_the_by_product_eV": {"r²SCAN+rVV10": 0.32, "rev-vdW-DF2": 0.26, "optB88-vdW": 0.31, "HSE06-D3(BJ)": 0.26, "ωB97M-V": 0.28, "spread": "0.06 eV (19%)"}, "vibrations": "calculated and estimated", "log10_prefactor_per_second_at_250_C": 11.5}, "other_reactions": [{"equation": "BuSH → SBu* + H*, by S–H scission, opening one of the face's Si–O bonds", "r²SCAN+rVV10": {"reaction_energy_eV": -0.4}, "notes_on_the_results": {"doubts": ["At 250 °C its product mostly falls back."]}}]}}, "inhibitor_layers": {"Cu(111)": {"form": "a layer of C₄H₉S from BuSH, held by S–Cu bonds (BuSH → C₄H₉S* + ½ H₂)", "molecules_in_the_cell": 9, "molecules_per_nm2": 6.1, "height_Å": 7.9, "bonds_to_the_face": {"S–Cu": {"for_each_molecule": 3.0, "mean_Å": 2.31}}, "share_of_the_face_hidden_from_above": 0.97, "widest_opening_from_above_Å": 0.4, "widest_opening_with_one_missing_Å": 2.2, "energy_of_adding_the_first_eV": {"r²SCAN+rVV10": -1.59, "rev-vdW-DF2": -1.2, "optB88-vdW": -1.23, "spread": "0.39 eV (25%)"}, "loss_by_heat": {"equation": "C₄H₉S* → C₄H₉* + S*", "doubts": ["Some of these results are doubtful; see the notes after them."], "reaction_energy_eV": {"r²SCAN+rVV10": 1.39, "rev-vdW-DF2": 1.29, "optB88-vdW": 1.25, "spread": "0.14 eV (10%)"}, "vibrations": "calculated and estimated", "log10_rate_of_crossing_its_top_per_molecule_per_second": {"r²SCAN+rVV10": [-5.1, -1.6, 0.7], "rev-vdW-DF2": [-3.7, -0.5, 1.7], "optB88-vdW": [-3.4, -0.3, 1.9], "spread": [1.7, 1.3, 1.2]}, "notes_on_the_results": {"doubts": ["By r²SCAN+rVV10 at 250 °C its product mostly falls back, so its rate of crossing is an upper limit on its decomposing by this path.", "In C₄H₉S* → C₄H₉* + S* nothing was followed to the gas. Its products lie where the path ended, which may be far above their lowest places. So the molecule may decompose nearly as fast as it crosses that top."]}}, "loss_by_H₂": {"equation": "C₄H₉S* + H₂ → BuSH + H*", "reaction_energy_with_the_by_product_in_the_gas_eV": {"r²SCAN+rVV10": 1.69, "rev-vdW-DF2": 1.47, "optB88-vdW": 1.7, "spread": "0.23 eV (14%)"}, "the_same_with_the_product_settled_to_a_lower_form_which_the_rates_do_not_use_eV": {"r²SCAN+rVV10": 1.4, "rev-vdW-DF2": 1.22, "optB88-vdW": 1.45, "spread": "0.23 eV (16%)"}, "vibrations": "calculated", "notes_on_the_results": {"doubts": ["This is of H₂'s binding. No bound state of the whole molecule was found."]}}}, "SiOCH": {"no_layer": "No layer was built, since by r²SCAN+rVV10 the whole molecule leaves within a second even at 100 °C, and no reaction that was found would leave a lasting product within an hour at 1 kPa and up to 400 °C."}}, "precursor_on_a_full_layer": {"Cu(111)": {"note": "These take the layer as given, though r²SCAN+rVV10 doesn't show it to stay at 350 °C.", "cell": "1.48 nm², with 234 atoms in the slab and its layer, 2×2 k-points and a cutoff of 510 eV", "whole_molecule": {"held_by": "no bond or hydrogen bond, going by distances", "shortest_distances_Å": {"its Al to an inhibitor's C": 2.91}, "height_of_its_Al_above_the_undisturbed_layer's_highest_heavy_atom_Å": 2.7, "bader_charge_of_the_bound_molecule_e": 0.01, "binding_energy_eV": {"r²SCAN+rVV10": -0.32, "rev-vdW-DF2": -0.3, "optB88-vdW": -0.43, "spread": "0.13 eV (41%)"}, "vibrations": "estimated", "desorption": {"log10_rate_constant_per_second": {"r²SCAN+rVV10": ["at once", "at once", "at once"], "rev-vdW-DF2": ["at once", "at once", "at once"], "optB88-vdW": [12.1, 12.8, "at once"]}}}}}, "precursor_on_a_layer_with_one_molecule_missing": {"Cu(111)": {"note": "These take the layer as given, though r²SCAN+rVV10 doesn't show it to stay at 350 °C.", "cell": "1.48 nm², with 220 atoms in the slab and its layer, 2×2 k-points and a cutoff of 510 eV", "not_searched": ["No further reaction was searched, since in the learned potential the precursor reacts freely with the face itself."], "whole_molecule": {"held_by": "bonding of its Al to an inhibitor's S, bonding of its H to the face's Cu and bonding of its Al to the face's Cu", "shortest_distances_Å": {"its Al to the face's Cu": 2.77, "its H to the face's Cu": 1.61, "its Al to an inhibitor's S": 2.35}, "height_of_its_Al_above_the_undisturbed_layer's_highest_heavy_atom_Å": -4.3, "bader_charge_of_the_bound_molecule_e": 0.21, "binding_energy_eV": {"r²SCAN+rVV10": -1.62, "rev-vdW-DF2": -1.29, "optB88-vdW": -1.4, "spread": "0.33 eV (20%)"}, "vibrations": "estimated", "desorption": {"log10_prefactor_per_second_at_250_C": 16.3, "log10_rate_constant_per_second": {"r²SCAN+rVV10": [-2.1, 1.4, 3.8], "rev-vdW-DF2": [1.7, 4.5, 6.4], "optB88-vdW": [0.4, 3.4, 5.5], "spread": [3.8, 3.1, 2.6]}}}, "fastest_reaction_by_r²SCAN+rVV10_at_250_C": {"equation": "AlHMe₂ → AlMe₂* + H*", "doubts": ["Some of these results are doubtful; see the notes after them."], "sort": "scission of its Al–H bond", "lengths_at_its_top_Å": {"Al–H, parting": 1.98}, "reaction_energy_eV": {"r²SCAN+rVV10": -1.68, "rev-vdW-DF2": -1.35, "optB88-vdW": -1.41, "spread": "0.33 eV (20%)"}, "vibrations": "from the clean face and estimated", "log10_prefactor_per_second_at_250_C": 13.2, "notes_on_the_results": {"doubts": ["By r²SCAN+rVV10 at 250 °C its H could return within a second, so its rate holds only if that H is carried off."]}}}}, "comparison": {"about": "These are calculated steps on ideal slabs, and no forecast of whether or where a film grows, even where the methods agree. A rule that we built on such steps called 22 of 50 published cases of selective deposition rightly (44%), where always saying “no selectivity” gets 25. What follows comes from the same states as the rates above. The precursor's uptake is how often an empty site gains it for at least a second. Where the bound molecule stays that long, every collision is assumed to count, less any that a calculated saddle before that state turns back. Otherwise it's the collisions times the chance of its likeliest reaction that leaves its central atom there. It has a range where a product can fall back or carry that atom off, or where the whole molecule, if it ignored its neighbours, would fill most sites but leaves within a second, as the further step that uses that state up takes a second or no time. Where r²SCAN+rVV10 has a by-product leave within that second, its calculated exit is the further step, and gives no range. By our own criterion the inhibitor stays where a lone molecule takes the layer's form within 100 s at 100 Pa, and then can't return to the gas within a second. A form that loses an H to a metal, or an acidic one to a bare metallic nitride's N or a metal's adsorbed O (whose hop to the metal is assumed), stays instead unless it's over 0.2 eV uphill in free energy, with that H adsorbed or gone as H₂ at 0.1 Pa, and always where we lack the H's energy. The layer is then taken to be complete, unless heat removes one of its molecules, or takes one over the top of a scission on a metal (other than a β hydrogen's), within a second, which may only thin it, and the precursor then has no rate. Nor has it where a form that wouldn't last crosses such a top, or loses one of two fragments other than H, sooner than it returns to the gas. Otherwise, where no form stays the surface is taken to be clean, though a few molecules may still break there, and where only another form does, whose layer wasn't calculated, the precursor has no rate. A layer is full by our own cut-off on what a further molecule gains, and a missing molecule's site is as it was before the inhibitor came. Further bonds, cross-links and reactions of a molecule's leftover ligands are left out, and only a few sorts of loss were searched. A form that has given off a by-product is assumed not to return, though on a hydroxylated oxide it might, by taking a neighbouring OH's proton.", "the_inhibitor's_fate": {"Cu(111)": {"r²SCAN+rVV10": ["stays", "stays", "may decompose"], "rev-vdW-DF2": ["stays", "stays", "may decompose"], "optB88-vdW": ["stays", "stays", "thins or decomposes"]}, "SiOCH": {"r²SCAN+rVV10": ["reacts too slowly to stay", "reacts too slowly to stay", "reacts too slowly to stay"], "rev-vdW-DF2": ["reacts too slowly to stay", "reacts too slowly to stay", "reacts too slowly to stay"], "optB88-vdW": ["reacts too slowly to stay", "reacts too slowly to stay", "reacts too slowly to stay"], "HSE06-D3(BJ)": ["reacts too slowly to stay", "reacts too slowly to stay", "reacts too slowly to stay"], "ωB97M-V": ["reacts too slowly to stay", "reacts too slowly to stay", "reacts too slowly to stay"]}}, "log10_of_the_precursor's_uptake_on_Cu(111)_over_that_on_SiOCH": {"without the inhibitor": {"r²SCAN+rVV10": [0.0, 0.0, 0.0], "rev-vdW-DF2": [0.0, 0.0, 0.3], "optB88-vdW": [0.0, 0.0, 0.0], "spread": [0.0, 0.0, 0.3]}}, "at_250_C": {"the inhibitor": "By r²SCAN+rVV10, on Cu(111) the inhibitor stays, and on SiOCH it reacts too slowly to stay. On Cu(111) heat breaks up a better-held molecule of the layer in very roughly 10^2 s (C₄H₉S* → C₄H₉* + S*, +1.4 eV), though its fragments lie so high, where its path ended, that they would nearly always rejoin. What that leaves can differ from the calculated gap.", "without the inhibitor": "By r²SCAN+rVV10, on Cu(111) the precursor is taken up by reacting (AlHMe₂ → AlMe₂* + H*), at about 10^4 s⁻¹. On Cu(111) DFT didn't search for a barrier on the way to that path's start, so the rate may be too high. On SiOCH the precursor is taken up by reacting (O–H* + AlHMe₂ → O–AlMe₂* + H₂), at about 10^4 s⁻¹. Its calculated uptake is within tenfold on the two by all 3 methods. It's over 1 s⁻¹ on both by all 3 methods."}}, "run_times": {"about": "Measured hours of all the calculations that this pair draws on, most of which other records share. A card is a GPU.", "programs": ["dft", "dft", "PET-MAD-S 1.6.0", "simple-dftd3 1.7"], "r²SCAN+rVV10": {"core_hours": 1415.91}, "rev-vdW-DF2": {"core_hours": 251.43}, "optB88-vdW": {"core_hours": 231.18}, "HSE06-D3(BJ)": {"core_hours": 15.06, "card_hours": 0.04}, "ωB97M-V": {"core_hours": 43.47, "card_hours": 0.08}, "searches, and other runs": {"core_hours": 630.76, "card_hours": 0.25}}}